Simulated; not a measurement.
{"formula": "La4CO3", "space_group": "Cmmm", "property": "Bader charges", "method": {"name": "r²SCAN, with Bader's analysis of the density", "program": "our DFT code", "known_error": "In our tests on over 100 crystals, our DFT code's and VASP's mean charges of an element differed by 0.01 e in the median, and by about 0.3 e at most, in perchlorates, where our DFT code's match a calculation with all the electrons."}, "notes": ["A Bader charge is not an oxidation state: in a salt it's usually smaller, and in an alloy it also counts how the atoms share the space.", "Our own script averages the atoms' charges, and gives any maximum of the density on a bond between two like atoms of a non-metal or metalloid to those atoms.", "Electrons between the atoms, as in an electride, count as an atom's unless the density has a maximum there."], "values": {"mean_charges_e": {"La": 1.62, "C": -2.06, "O": -1.47}, "mean_basin_volumes_Å3": {"La": 20.9, "C": 18.5, "O": 14.2}}, "structure": {"cell": {"a": 7.405, "b": 10.461, "c": 3.733}, "sites": [["La", "4g", 0.2502, 0, 0], ["La", "4j", 0, 0.2518, 0.5], ["C", "2c", 0.5, 0, 0.5], ["O", "2d", 0, 0, 0.5], ["O", "4e", 0.25, 0.25, 0]], "relaxed_in": "r²SCAN", "starting_structure": "a calculated one from the Alexandria database"}, "ground_state": {"method": "r²SCAN", "program": "our DFT code", "energy_above_hull_meV_per_atom": 7, "magnetic_order": "none"}, "run_times": {"this_property": ["Our DFT code, r²SCAN single point with Bader charges (8 atoms, 600 k-points): 25 s on 4 vCPUs (AMD EPYC)."]}}